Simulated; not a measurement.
{"formula": "Zn3In2Se6", "space_group": "R3", "property": "point defect", "of": {"defect": "Li on Zn's site"}, "method": {"name": "HSE06 supercell at one k-point, with the atoms held where r²SCAN+rVV10 left them after a search in PBEsol, and corrected for its size", "program": "VASP 6.6.1, with our DFT code for the band gap and the permittivities, and pydefect 0.10.1 for the correction", "known_error": "Only two deep acceptors' levels were checked, which were 0.06 and 0.13 eV deeper than measured; it binds localised holes less deeply than our study in r²SCAN, by up to 2 eV in the widest gaps."}, "notes": ["Charges from +1 to −1 were calculated, in a supercell of 55 atoms whose images lie 10.4 Å apart. There, at one mean-value k-point, away from Γ, VASP relaxed ten defect structures with PBEsol, and then, with r²SCAN+rVV10, the best at each charge that the defect held. A relaxation stops, often at its first step in the second functional, once it is predicted to gain under 4 meV more in the first or 8 meV in the second, and that gain is counted. One that runs out of steps may have up to 50 meV left. The size correction (after Kumagai and Oba) uses a static permittivity of 9.7 to 11.1 by axis.", "Only the nearest neighbours are listed, so longer bonds may be left out.", "The remaining notes are on the crystal's structure and ground state.", "The gap in r²SCAN+rVV10 is typically 20 to 30% too narrow, by our tests."], "values": {"host_band_gap_eV": 1.88, "stable_charges": [0, -1], "further_charges_may_be_stable": true, "transition_levels": [{"charges": "0/-1", "above_valence_band_eV": 0.35, "below_conduction_band_eV": 1.53}]}, "structure": {"cell": {"a": 6.956, "c": 19.848}, "sites": [["Zn", "9b", 0.0016, 0.3139, 0], ["In", "3a", 0, 0, 0.1632], ["In", "3a", 0, 0, 0.4964], ["Se", "3a", 0, 0, 0.2957], ["Se", "3a", 0, 0, 0.6279], ["Se", "3a", 0, 0, 0.9503], ["Se", "9b", 0.0363, 0.3699, 0.456]], "relaxed_in": "r²SCAN+rVV10", "starting_structure": "a calculated one, made by putting other elements into a structure from the Materials Project or the Crystallography Open Database and relaxing it with the learned potential PET-OMat"}, "ground_state": {"method": "r²SCAN+rVV10", "program": "our DFT code", "energy_above_hull_meV_per_atom": 19, "magnetic_order": "none"}, "notes_on_the_results": {"notes": ["VASP then ran HSE06 on two of the defect's structures and on the perfect cell, with the atoms held. Those are the states that were stable in r²SCAN or might become so, and the hybrid hasn't tested any other charge. The valence-band top is the perfect cell's highest level, moved by r²SCAN's step from its k-point to the true top, and the gap of 1.9 eV is HSE06's by our DFT code.", "As the Fermi level rises through the gap, the defect's charge goes from 0 to −1. (0/−1) lies 0.35 eV above the valence-band top and 1.53 eV below the conduction-band bottom. No positive state was found to be stable in the gap (but no starting structure put a second hole into the first one's distortion).", "Counting from the valence-band top, the study from r²SCAN+rVV10's energies, in the same gap, has (0/−1) at 0.65 eV. That study's energy at a charge of 0 isn't plain r²SCAN's, whose self-interaction tends to spread a carrier. The trapped hole's energy is taken from its orbital, as calculated in the same structure without that carrier.", "At a charge of −1, it has 4 Se at 2.45 to 2.55 Å, where Zn had 4 Se at 2.39 to 2.52 Å. At a charge of 0, with one unpaired electron and 69% of the atoms' spin on one Se, it has 4 Se at 2.46 to 2.51 Å, where Zn had 4 Se at 2.39 to 2.52 Å, and lies 0.3 Å off the site.", "With self-interaction taken out, the study in r²SCAN traps a hole 0.65 eV from the valence-band top, at a charge of 0. Methods can differ by half an eV or more on such a carrier, even on one structure."]}, "run_times": {"this_property": ["Our DFT code, r²SCAN single point, 2 runs (11 atoms): 11 s (50 k-points) and 24 s (162 k-points) on 4 vCPUs (AMD EPYC).", "Our DFT code, r²SCAN single point with band energies, 4 runs (11 atoms): from 11 s (50 k-points, bands at 3 k-points) to 28 s (81 k-points, bands at 4 k-points) on 4 vCPUs, summing to 77 s.", "Our DFT code, HSE06 single point (11 atoms, 4×4×4 k-mesh): 53 s on 16 vCPUs (AMD EPYC).", "Our DFT code, r²SCAN DFPT Γ-point phonons, permittivity and Born charges with their ground state (11 atoms, 98 k-points, further k-points of its own for the field's response): 72 s on 16 vCPUs (AMD EPYC).", "pydefect, finite-size charge corrections, 14 runs: 2 to 5 s each on 4 vCPUs, summing to 46 s.", "Its runs, timed or not, include those on the perfect crystal, and the semilocal search for the defect's structures."]}}